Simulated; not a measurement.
{"formula": "Cu3Mg(OH)6Cl2", "space_group": "P-3m1", "property": "relaxed structure and ground state", "method": {"name": "vdW-DF-cx", "program": "VASP 6.6.1", "in_general": "The crystal is relaxed with density functional theory in VASP, a plane-wave PAW code, using vdW-DF-cx, a nonlocal van der Waals functional, with spin. DFT starts from a learned potential's guess (PET-MAD or PET-OMat) where that lies near the starting structure, and from the starting structure too where the guess goes far. A few collinear magnetic orders are tried wherever a moment survives, and the relaxation keeps the starting symmetry unless such an order lowers it. All this is at 0 K, for perfectly ordered crystals, without zero-point energy, spin–orbit coupling or a Hubbard U. VASP gives the energies, forces and stresses, and our own optimiser moves the atoms and the cell, with the stress corrected for the finite cutoff."}, "caution": "Some of these results are doubtful; see the notes after them.", "values": {"volume_Å3_per_atom": 10.64, "density_g_per_cm3": 3.36, "formation_energy_eV_per_atom": -1.083, "band_gap_eV": 0.33, "least_direct_gap_eV": 0.91, "magnetic_order": "ferromagnetic", "net_spin_moment_μB_per_formula_unit": 3.0, "largest_atomic_spin_moment_μB": 0.63}, "structure": {"cell": {"a": 6.226, "c": 5.705}, "sites": [["Cu", "3e", 0.5, 0, 0], ["Mg", "1a", 0, 0, 0], ["O", "6i", 0.1752, 0.8248, 0.1603], ["H", "6i", 0.2025, 0.7975, 0.326], ["Cl", "2d", "1/3", "2/3", 0.6224]], "relaxed_in": "vdW-DF-cx", "starting_structure": "a measured one from the Crystallography Open Database", "before_relaxation": {"space_group": "P-3m1", "cell": {"a": 6.273, "c": 5.747}, "sites": [["Cu", "3e", 0.5, 0, 0], ["Mg", "1a", 0, 0, 0], ["O", "6i", 0.1759, 0.8241, 0.1558], ["H", "6i", 0.203, 0.797, 0.283], ["Cl", "2d", "1/3", "2/3", 0.6364]]}}, "measured": ["Measured at 293 K: a = 6.273 Å and c = 5.747 Å (Malcherek and Schlüter, Acta Crystallographica B, 2007; COD 2102738). The relaxed volume is 2.2% smaller. In the measured cell, the relaxed fractional coordinates put every atom but H within 0.08 Å of its measured place, and every H within 0.25 Å. A measured place of H is often rough, above all where it was found with X-rays, which hardly see H and put it too near the atom that it is bonded to."], "notes_on_the_results": {"notes": ["Relaxed Cu₃Mg(OH)₆Cl₂: space group P-3m1, 18 atoms in the primitive cell, 10.64 Å³ per atom, 3.36 g/cm³", "Neighbours: Cu has 4 O at 1.98 Å and 2 Cl at 2.81 Å [CuO₄Cl₂ octahedron, uneven bonds, angles 83 to 97°]. Mg has 6 O at 2.10 Å [MgO₆ octahedron, angles 78 to 102°]. O has 1 H at 0.99 Å, 2 Cu at 1.98 Å and 1 Mg at 2.10 Å. H has 1 O at 0.99 Å, and faces 1 Cl at 2.20 Å (O–H···Cl 157°). Cl has 3 H at 2.20 Å on other atoms and 3 Cu at 2.81 Å. The shortest Cu–Cu distance is 3.11 Å and Cu–Mg 3.11 Å.", "The strongest bonds, judged by their lengths, form layers, and the shortest contact between those is H–Cl at 2.20 Å. Between atoms other than H it is O–Cl at 3.14 Å.", "DFT ends in this structure both from the starting structure and from a learned potential's guess.", "Formation energy: −1.083 eV per atom, from fcc Cu (space group Fm-3m), hcp Mg (space group P6_3/mmc), O₂ molecules, H₂ molecules and Cl₂ molecules.", "Magnetism: undecided, since the lowest states are too close to rank with confidence. One has opposed spins and no net moment, and the results here are for another, which is ferromagnetic, with a net moment of 3.00 μB per formula unit (μ₀M = 0.183 T). The moments within atomic spheres, whose radii are about 0.4 of each atom's shortest bond and so grow with it, are Cu 0.63, O 0.08 μB.", "No state is clearly lower than this one, of those found from eight collinear starts. On the structure relaxed from parallel spins, rougher runs with fewer k-points give the states these energies in meV per Cu, by the share of Cu–Cu pairs that are opposed: 1/3 at 3.11 Å, 2/3 at 5.39 Å and none at 5.71 Å, −1.0; none at 3.11 Å, none at 5.39 Å and all at 5.71 Å, 0.0; parallel, 0; 2/3 at 3.11 Å, 1/3 at 5.39 Å and none at 5.71 Å, +0.9. With each relaxed and with the full k-points, the best other state lies 2.1 meV per Cu lower. That is within these runs' error, and here parallel spins are shown. The gap depends on the order: in vdW-DF-cx and on the same k-points, the other state, with opposed spins and no net moment, has a gap that is 0.28 eV wider. In the rougher runs, an opposed order at +1.1 meV per Cu has a gap in vdW-DF-cx that is 0.36 eV wider than parallel spins'. The list leaves out further states, from +1.1 up.", "Band gap (vdW-DF-cx): 0.33 eV, from the top of the valence bands at Γ in the majority spin to the bottom of the conduction bands at M in the other. The least direct gap within one spin is 0.91 eV, at M."]}, "run_times": {"this_calculation": ["VASP, vdW-DF-cx single point, 12 runs: from 38 s (18 atoms, 4×4×4 k-mesh, light settings) to 4.6 min (36 atoms, 32 k-points, spin-polarised, light settings) on 32 vCPUs, summing to 27 min.", "The learned potential PET-OMat, finite-difference Hessian to precondition DFT's relaxation, 8 runs: from 9 s (18 atoms) to 16 s (36 atoms) on 4 vCPUs (AMD EPYC), summing to 94 s.", "VASP, vdW-DF-cx relaxation, 8 runs (spin-polarised): from 3.2 min (18 atoms, 150 k-points, 3 steps) to 17 min (36 atoms, 36 k-points, 4 steps) on 32 vCPUs, summing to 65 min.", "VASP, vdW-DF-cx single point with band energies (18 atoms, 144 k-points, bands at 136 k-points, spin-polarised): 3.5 min on 32 vCPUs (AMD EPYC).", "Together these used 51 vCPU-hours."]}}